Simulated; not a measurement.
{"formula": "NaNO2", "space_group": "Imm2", "property": "relaxed structure and ground state", "method": {"name": "HSEsol", "program": "dft", "in_general": "The crystal is relaxed with density functional theory in a plane-wave PAW code, using HSEsol, a hybrid of PBEsol with a quarter of exact exchange at short range, with spin. DFT starts from a learned potential's guess (PET-MAD or PET-OMat) where that lies near the starting structure, and from the starting structure too where the guess goes far. A few collinear magnetic orders are tried wherever a moment survives, and the relaxation keeps the starting symmetry unless such an order lowers it. All this is at 0 K, for perfectly ordered crystals, without zero-point energy, spin–orbit coupling, a Hubbard U or long-range dispersion forces. Here r²SCAN relaxes each crystal first and searches its magnetic orders. HSEsol then relaxes it again on a coarser k-mesh, and its energy is corrected to the usual mesh by the change that r²SCAN shows between the two. In HSE06, where we tested it, that leaves an error of about 2 meV per atom in an insulator, and up to 20 in a metal. Where both functionals give a crystal no moments and a gap of over 0.15 eV, and r²SCAN shows that the coarser mesh displaces its structure, that is corrected in the same way.", "caveats": ["HSEsol keeps HSE06's screening length, which HSE06's authors chose partly by its agreement with 13 solids' measured band gaps, and this crystal may have been among them."]}, "values": {"volume_Å3_per_atom": 12.95, "density_g_per_cm3": 2.21, "formation_energy_eV_per_atom": -0.913, "band_gap_eV": 4.45, "least_direct_gap_eV": 4.65, "magnetic_order": "none"}, "structure": {"cell": {"a": 3.517, "b": 5.355, "c": 5.502}, "sites": [["Na", "2a", 0, 0, 0], ["N", "2a", 0, 0, 0.4643], ["O", "4d", 0, 0.1947, 0.5858]], "relaxed_in": "HSEsol", "starting_structure": "a measured one from the Crystallography Open Database", "before_relaxation": {"space_group": "Imm2", "cell": {"a": 3.502, "b": 5.379, "c": 5.521}, "sites": [["Na", "2a", 0, 0, 0], ["N", "2a", 0, 0, 0.4656], ["O", "4d", 0, 0.1965, 0.5883]]}}, "measured": ["Measured at 30 K: a = 3.502 Å, b = 5.379 Å and c = 5.521 Å (Gohda et al., Acta Crystallographica B, 2000; COD 2101996). The relaxed volume is 0.4% smaller. In the measured cell, the relaxed fractional coordinates put every atom within 0.02 Å of its measured place."], "notes_on_the_results": {"notes": ["Relaxed NaNO₂: space group Imm2, 4 atoms in the primitive cell, 12.95 Å³ per atom, 2.21 g/cm³", "Neighbours: Na has 6 O (4 at 2.45 and 2 at 2.51 Å) and 1 N at 2.55 Å [1 more N at 2.95 Å]. N has 2 O at 1.24 Å (115° apart) and 1 Na at 2.55 Å. O has 1 N at 1.24 Å and 3 Na (2 at 2.45 and 1 at 2.51 Å). The shortest Na–Na distance is 3.52 Å.", "Formation energy: −0.913 eV per atom, from bcc Na (space group Im-3m), N₂ molecules and O₂ molecules.", "Magnetism: no moments.", "r²SCAN had relaxed the crystal to 12.96 Å³ per atom.", "Band gap (HSEsol): 4.45 eV, indirect, from the zone-boundary point k = (0.5, 0.5, 0) to a point near k = (0.43, 0, 0). The least direct gap is 4.65 eV, at a point near k = (0.47, 0, 0). The nitrite ion also absorbs light near 3.5 eV, by an excitation within the ion, which a band gap leaves out (in water at 354 nm: Holliman et al., 2017, Sci. Rep. 7, 11105). On this structure r²SCAN's gap is 2.95 eV, from the zone-boundary point k = (0.5, 0.5, 0.5) to a point near k = (0.43, 0, 0), and its least direct gap is 3.13 eV. Here k is in the reciprocal axes of the conventional cell."]}, "run_times": {"this_calculation": ["The learned potential PET-MAD, first guess at the structure, which DFT may not use (4 atoms): 13 s on 4 vCPUs (Intel Xeon).", "r²SCAN single point, 4 runs (4 atoms): from 3 s (144 k-points) to 10 s (180 k-points, spin-polarised) on 4 vCPUs, summing to 23 s.", "r²SCAN relaxation (4 atoms, 180 k-points, 5 steps): 9 s on 4 vCPUs (AMD EPYC).", "HSEsol relaxation (4 atoms, 144 k-points, 5 steps): 30 s on 16 vCPUs (AMD EPYC).", "r²SCAN single point with band energies, 3 runs (4 atoms, 180 k-points): from 2 s (bands at 22 k-points) to 4 s (bands at 196 k-points) on 4 vCPUs (AMD EPYC), summing to 8 s.", "HSEsol single point with band energies (4 atoms, 256 k-points, bands at 3 k-points): 15 s on 16 vCPUs (AMD EPYC).", "Together these used 16 vCPU-minutes."]}}